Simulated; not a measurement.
{"formula": "Mg2Zr3Au3", "space_group": "P6_3/mcm", "property": "optical response and colour of a metal", "method": {"name": "r²SCAN", "program": "dft", "known_error": "In our tests on 21 metals, its reflectance near 633 nm missed the measured one by 4 percentage points in the median, but by 19 to 28 in copper, TiN and AuAl₂, and in an earlier test by 38 in VN."}, "notes": ["The spectrum is that of independent particles, without local fields or spin–orbit coupling. The free electrons' damping isn't calculated, but taken as 0.1 eV. The transitions between bands are smeared by 0.1 eV, and their lifetimes, which would smooth peaks and dips, are left out.", "A reflectance is a flat surface's at normal incidence, and the colour is that of its mirror reflection in daylight. They and ε are means over polarisations. The film is free-standing and has that mean ε, and the sunlight is AM1.5G. The sphere is far smaller than the wavelength, and a value for a range is a mean over photon energy.", "r²SCAN puts the filled d bands of Au too high, so any transitions from them begin too low, in a true metal by some tenths of an eV.", "The lowest plasmon is taken as the first energy at which ε₁ rises through zero with an ε₂ under 2, or under 5 if that zero is sharp. The strongest peak of energy loss can lie far higher. Over 8 eV ε₁ often grazes zero, so the plasmon can be many eV wide, and another zero could have counted. Its energy hasn't been tested against measurement."], "values": {"unscreened_plasma_energy_of_free_electrons_eV": 2.17, "least_unscreened_plasma_energy_over_polarisations_eV": 1.73, "polarisation_of_plasmon_and_onset": "along c", "lowest_plasmon_eV": 12.47, "interband_onset_eV": null, "reflectance_percent": {"450 nm": 51, "550 nm": 63, "633 nm": 65, "650 nm": 65}, "permittivity_at_633_nm": {"ε1": -9.7, "ε2": 29}, "interband_ε2": {"0.5 eV": 67, "0.75 eV": 54, "1 eV": 37, "1.25 eV": 30, "1.5 eV": 30, "2 eV": 27, "3 eV": 11, "5 eV": 6.7}, "plasmonic_quality_−ε1/ε2_at_633_nm": 0.33, "colour_CIELAB": {"L*": 83, "a*": 0, "b*": 10, "C*": 10}, "sunlight_absorbed_by_an_opaque_piece_percent": 40, "daylight_through_a_10_nm_film_percent": 22, "width_of_hyperbolic_range_eV": 0.0, "absorption_of_a_small_sphere_in_water_um2_per_um3": {"400 to 700 nm": 17, "700 to 1350 nm": 4.0}, "mean_interband_ε2_from_800_to_2500_nm": 41}, "structure": {"cell": {"a": 8.189, "c": 5.449}, "sites": [["Mg", "4d", "1/3", "2/3", 0], ["Zr", "6g", 0.2511, 0, 0.25], ["Au", "6g", 0.6031, 0, 0.25]], "relaxed_in": "r²SCAN", "starting_structure": "a guess, made by putting other elements into another crystal's structure, and relaxing or resizing it with learned potentials"}, "ground_state": {"method": "r²SCAN", "program": "dft", "energy_above_hull_meV_per_atom": 6, "magnetic_order": "none"}, "notes_on_the_results": {"notes": ["The free electrons' plasma energy is 2.17 eV (1.7 across c and 2.9 along c). The plasmon is given for light polarised along c, where the crystal conducts best. That polarisation's ε₁ first rises through zero at 0.23 eV, but with an ε₂ of 150 that is too damped to count as a plasmon. The lowest zero that is sharp, or has little loss, is the plasmon at 12.47 eV.", "Up to 8 eV, the mean ε₂ of the transitions between bands has local peaks of 38 at 1.7 eV and 9.2 at 5.3 eV. For light polarised along c, the ε₂ of the transitions between bands is already over 1 at 0.3 eV, the lowest energy that is looked at, so no onset is given. A clear window, in which it stays under 1 just above the plasmon, is looked for only where the plasmon lies under 5 eV.", "At 633 nm, depending on the polarisation, it reflects 69% across c and 59% along c, a contrast of 10 points.", "Between 0.5 and 5 eV, a small sphere of it in water absorbs with its most prominent peak at 4.56 eV, where its cross-section for each volume is 54 μm² per μm³ and ε is −1.6 + 8.1i for the polarisation that absorbs most. The sphere's plasmon needs ε₁ near −3.5 and a small ε₂.", "From 0.40 eV to 1.78 eV, ε₁ is negative for one polarisation and positive for another, and that is the widest of several such stretches. But to count as hyperbolic it has to be larger in size than ε₂ in both, and no such range is 0.05 eV wide. Within that stretch it comes nearest at 1.28 eV, where ε is 14 + 30i across c and −12 + 29i along c."]}, "run_times": {"this_property": ["r²SCAN single point with independent-particle optics (16 atoms, 216 k-points, 236 bands, k·p interpolation between the k-points): 1.7 min on 4 vCPUs (AMD EPYC)."]}}